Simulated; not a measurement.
{"formula": "BeGaAlSe4", "space_group": "I-4", "property": "spin–orbit splittings at the band edges", "method": {"name": "r²SCAN with spin–orbit coupling", "program": "dft", "known_error": "In our tests on 11 semiconductors with no atom heavier than tellurium, r²SCAN's split-off energies were typically 5% under the measured ones (in Carrier and Wei, arXiv:cond-mat/0403409), while its gaps are usually too narrow, and its spin splittings have had only one test against measurement (Sakano et al., arXiv:1205.3005)."}, "notes": ["The bands, and so the gap, were made self-consistent with spin–orbit coupling, with no atom moved.", "Coordinates of k are in the reciprocal axes of the conventional cell.", "The remaining notes are on the crystal's structure and ground state.", "The gap in r²SCAN is typically 20 to 30% too narrow, by our tests."], "structure": {"cell": {"a": 5.38, "c": 10.846}, "sites": [["Be", "2a", 0, 0, 0], ["Ga", "2c", 0, 0.5, 0.25], ["Al", "2b", 0, 0, 0.5], ["Se", "8g", 0.2264, 0.2507, 0.8753]], "relaxed_in": "r²SCAN", "starting_structure": "a calculated one, made by putting other elements into a structure from the Materials Project or the Crystallography Open Database and relaxing it with the learned potential PET-OMat"}, "values": {"r²SCAN_gap_without_the_coupling_eV": 2.65, "r²SCAN_gap_with_the_coupling_eV": 2.53, "valence_top_at": "Γ", "conduction_bottom_at": "zone-boundary point k = (0, 0, 1)", "valence_split_off_energy_eV": 0.38, "valence_spin_splitting_meV": 0, "valence_spin_splitting_coefficient_α_eV_Å": "under 0.05", "conduction_spin_splitting_meV": 0, "conduction_spin_splitting_coefficient_α_eV_Å": 0.06}, "ground_state": {"method": "r²SCAN", "program": "dft", "energy_above_hull_meV_per_atom": 3, "magnetic_order": "none"}, "notes_on_the_results": {"notes": ["Without the coupling, the valence edge at Γ has three levels within 82 meV. With it, the second pair of levels there lies 44 meV lower than the first, and the third 409 meV lower. That fits one threefold level which the crystal field has split, with a split-off energy of 380 meV, though the levels' orbitals weren't examined.", "Without the coupling, the conduction edge isn't a threefold level that lies clear of the other bands, so it gets no split-off energy.", "Spins at the valence edge: the band's two branches lie within 1 meV of each other. Near Γ they have no splitting that is linear in k, or one with a coefficient under 0.05 eV Å. The fit gives about 0.039, which is too small to be resolved here.", "Spins at the conduction edge: the band's two branches lie within 1 meV of each other. Near the zone-boundary point k = (0, 0, 1) they part by 2αk, with a linear coefficient α of 0.06 eV Å across [0 0 1] and next to nothing along it. The spins turn the opposite way to k as k goes round the point, in Dresselhaus's pattern. Their component along any one axis makes up at most 50% of their squared length, with each direction of k weighted by its splitting squared. Rashba's pattern makes up 0% of the spins' squared length, with the same weights."]}, "run_times": {"this_property": ["r²SCAN+SOC single point with band energies (7 atoms, 75 k-points, with a search for the band edges over many further k-points): 21 s on 16 vCPUs (Intel Xeon)."]}}